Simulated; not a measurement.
{"formula": "MgRuGe", "space_group": "P4/nmm", "property": "optical response and colour of a metal", "method": {"name": "r²SCAN", "program": "dft", "known_error": "In our tests on 21 metals, its reflectance near 633 nm missed the measured one by 4 percentage points in the median, but by 19 to 28 in copper, TiN and AuAl₂, and in an earlier test by 38 in VN."}, "notes": ["The spectrum is that of independent particles, without local fields or spin–orbit coupling. The free electrons' damping isn't calculated, but taken as 0.1 eV. The transitions between bands are smeared by 0.1 eV, and their lifetimes, which would smooth peaks and dips, are left out.", "A reflectance is a flat surface's at normal incidence, and the colour is that of its mirror reflection in daylight. They and ε are means over polarisations. The film is free-standing and has that mean ε, and the sunlight is AM1.5G. The sphere is far smaller than the wavelength, and a value for a range is a mean over photon energy.", "The lowest plasmon is taken as the first energy at which ε₁ rises through zero with an ε₂ under 2, or under 5 if that zero is sharp. The strongest peak of energy loss can lie far higher. Over 8 eV ε₁ often grazes zero, so the plasmon can be many eV wide, and another zero could have counted. Its energy hasn't been tested against measurement."], "structure": {"origin_choice": 2, "cell": {"a": 4.149, "c": 6.004}, "sites": [["Mg", "2c", 0.25, 0.25, 0.3138], ["Ru", "2a", 0.75, 0.25, 0], ["Ge", "2c", 0.25, 0.25, 0.7735]], "relaxed_in": "r²SCAN", "starting_structure": "a calculated one, made by putting other elements into a structure from the Materials Project or the Crystallography Open Database and relaxing it with the learned potential PET-OMat"}, "values": {"unscreened_plasma_energy_of_free_electrons_eV": 2.91, "least_unscreened_plasma_energy_over_polarisations_eV": 1.21, "polarisation_of_plasmon_and_onset": "across c", "lowest_plasmon_eV": 18.52, "interband_onset_eV": null, "reflectance_percent": {"450 nm": 42, "550 nm": 51, "633 nm": 57, "650 nm": 57}, "permittivity_at_633_nm": {"ε1": -0.23, "ε2": 23}, "interband_ε2": {"0.5 eV": 9.7, "0.75 eV": 11, "1 eV": 14, "1.25 eV": 18, "1.5 eV": 31, "2 eV": 22, "3 eV": 9.6, "5 eV": 9.2}, "plasmonic_quality_−ε1/ε2_at_633_nm": 0.01, "colour_CIELAB": {"L*": 77, "a*": 1, "b*": 10, "C*": 10}, "sunlight_absorbed_by_an_opaque_piece_percent": 49, "daylight_through_a_10_nm_film_percent": 27, "width_of_hyperbolic_range_eV": 0.15, "absorption_of_a_small_sphere_in_water_um2_per_um3": {"400 to 700 nm": 17, "700 to 1350 nm": 3.5}, "mean_interband_ε2_from_800_to_2500_nm": 16}, "ground_state": {"method": "r²SCAN", "program": "dft", "energy_above_hull_meV_per_atom": 0, "magnetic_order": "none"}, "notes_on_the_results": {"notes": ["The free electrons' plasma energy is 2.91 eV (3.5 across c and 1.2 along c). The plasmon is given for light polarised across c, where the crystal conducts best. That polarisation's ε₁ first rises through zero at 0.66 eV, but with an ε₂ of 19 that is too damped to count as a plasmon. The lowest zero that is sharp, or has little loss, is the plasmon at 18.52 eV.", "Up to 8 eV, the mean ε₂ of the transitions between bands has a local peak of 33 at 1.6 eV. For light polarised across c, the ε₂ of the transitions between bands is already over 1 at 0.3 eV, the lowest energy that is looked at, so no onset is given. A clear window, in which it stays under 1 just above the plasmon, is looked for only where the plasmon lies under 5 eV.", "At 633 nm, by axis, ε is 4.2 + 23i across c and −9.0 + 24i along c. Depending on the polarisation, it reflects 53% across c and 64% along c, a contrast of 11 points.", "The absorption of a small sphere of it in water has no strong, clear peak between 0.5 and 5 eV, but rises to 51 μm² per μm³ by 5 eV. The sphere's plasmon needs ε₁ near −3.5 and a small ε₂.", "From 0.3 eV, the lowest energy that is looked at, to 0.45 eV the crystal is hyperbolic: ε₁ is negative for one polarisation and positive for another, and in both larger in size than ε₂. The loss matters least at 0.33 eV, where ε is −72 + 43i across c and 8.3 + 4.5i along c. Its upper end is set by the negative ε₁, and just beyond it ε is −24 + 26i across c."]}, "run_times": {"this_property": ["r²SCAN single point with independent-particle optics (6 atoms, 576 k-points, 42 empty bands, k·p interpolation between the k-points): 3.2 min on 4 vCPUs (AMD EPYC)."]}}